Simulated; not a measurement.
{"formula": "Ti3Co4Ga", "space_group": "R-3m", "property": "electric field gradients and quadrupole couplings", "method": {"name": "r²SCAN", "program": "dft", "known_error": "In our tests on 74 crystals, none a known magnet or with a U, 83 quadrupole couplings lay typically 10% from the measured ones, but small ones can be far off, and in four salts with nearly degenerate d orbitals Fe's Mössbauer splittings were mostly 1.6 to 3 times too large."}, "notes": ["The gradients are for atoms at rest. Vzz is the tensor's principal value of largest size. A coupling is the size of eQVzz/h, for the isotope's tabulated quadrupole moment Q (Stone, IAEA, INDC(NDS)-0833, 2021). A site's number counts its element's sites in the structure's order.", "The gradients are those of the magnetic state, whose order, uneven filling of the orbitals or slight distortion can give a site a gradient or an asymmetry that the structure's symmetry forbids. Where it makes a site's atoms differ, the largest is given. An NQR line leaves out the hyperfine field of that order, which would split it.", "The remaining notes are on the crystal's structure and ground state.", "r²SCAN can give a metal moments that are too large, or that the real one lacks, and can choose the wrong order."], "caution": "Some of these results are doubtful; see the notes after them.", "values": {"sites": {"Ti1": {"Vzz_1e21_V_per_m2": -0.4, "asymmetry": 0.0, "isotope": "49Ti", "quadrupole_coupling_size_MHz": 2.4, "highest_NQR_line_MHz": 0.514}, "Ti2": {"Vzz_1e21_V_per_m2": -0.01}, "Co1": {"Vzz_1e21_V_per_m2": 1.22, "asymmetry": 0.0, "isotope": "59Co", "quadrupole_coupling_size_MHz": 12.3, "highest_NQR_line_MHz": 2.64}, "Co2": {"Vzz_1e21_V_per_m2": -0.91, "asymmetry": 0.0, "isotope": "59Co", "quadrupole_coupling_size_MHz": 9.2, "highest_NQR_line_MHz": 1.97}, "Ga": {"Vzz_1e21_V_per_m2": 1.36, "asymmetry": 0.0, "Vzz_axis": "along c (towards a neighbouring Co)", "isotope": "69Ga", "quadrupole_coupling_size_MHz": 5.62, "highest_NQR_line_MHz": 2.81}}}, "structure": {"cell": {"a": 4.156, "c": 20.525}, "sites": [["Ti", "3a", 0, 0, 0], ["Ti", "6c", 0, 0, 0.2458], ["Co", "6c", 0, 0, 0.1225], ["Co", "6c", 0, 0, 0.3733], ["Ga", "3b", 0, 0, 0.5]], "relaxed_in": "r²SCAN", "starting_structure": "a calculated one from the Alexandria database"}, "ground_state": {"method": "r²SCAN", "program": "dft", "energy_above_hull_meV_per_atom": 0, "magnetic_order": "ferromagnetic"}, "notes_on_the_results": {"notes": ["By Löwdin's projections, Ga's p orbital along the axis of Vzz holds 0.99 electrons, and the two across it 1.01 each on average. These counts move charge from anions to cations, so they compare only between sites with like neighbours, and to about 0.03 electron. In our tests an imbalance of under 0.2 electron followed the gradient poorly.", "At Ti1, Ti2, Co1 and Co2, a coarser mesh of k-points may change the gradient by up to a quarter, or by 0.04 × 10²¹ V/m² where it is small.", "At Ti2 the asymmetry comes out as 0.00, and 49Ti's coupling and highest NQR line as 0.079 and 0.017 MHz. Only Vzz is given as a value, and it shows only that the gradient is near zero, since in a metal so small a one may be mostly the k-mesh's noise."]}, "run_times": {"this_property": ["r²SCAN single point with electric field gradients, 2 runs (8 atoms, spin-polarised): 24 s (2,048 k-points) and 82 s (4,000 k-points) on 16 vCPUs (AMD EPYC).", "r²SCAN single point (8 atoms, 864 k-points, spin-polarised): 87 s on 4 vCPUs (AMD EPYC).", "Together these used 34 vCPU-minutes."]}}